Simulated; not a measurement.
{"formula": "Ta6VW", "space_group": "Cmmm", "property": "relaxed structure and formation energy", "method": {"name": "r²SCAN", "program": "dft", "known_error": "On magnetic metals in our tests, it missed measured formation enthalpies by 0.08 eV per atom and volumes by 2% on average. Its competing phases and elements may have used any of our builds. Put on one zero, their energies agreed within 0.13 meV per atom in nine of ten, but about one magnetic run in fifty ended in another state."}, "notes": ["A learned potential took the relaxation's first steps, and DFT finished it. No distortion of lower symmetry was looked for, except any that an order of spins or orbitals brings, so the crystal may be unstable against one.", "The values with spin–orbit coupling rest on a further run, with no atom moved and the spins started along c. All the others leave it out.", "The hull is built from a list of measured and predicted phases of these elements, in the same method. Most of those were relaxed by a learned potential and then loosely by DFT, which in a few left the potential's cell as it was.", "In our tests the cohesive energies of 22 transition metals missed by 0.4 eV per atom on average, and a compound carries its elements' errors in proportion.", "The states at the Fermi level are averaged over about 0.1 eV.", "A label such as Ta1 counts that element's sites, in the structure's order.", "The formation energy is relative to bcc Ta, bcc V and bcc W.", "Our list of phases has no other structure of this formula, so none was compared.", "r²SCAN can give a metal moments that are too large, or that the real one lacks, and can choose the wrong order."], "structure": {"cell": {"a": 6.517, "b": 9.237, "c": 4.601}, "sites": [["Ta", "4e", 0.25, 0.25, 0], ["Ta", "4h", 0.2531, 0, 0.5], ["Ta", "4j", 0, 0.2468, 0.5], ["V", "2a", 0, 0, 0], ["W", "2b", 0.5, 0, 0]], "relaxed_in": "r²SCAN", "before_relaxation": {"source": "a calculated one from the Alexandria database", "space_group": "Cmmm", "cell": {"a": 6.576, "b": 9.221, "c": 4.616}, "sites": [["Ta", "4e", 0.25, 0.25, 0], ["Ta", "4h", 0.2504, 0, 0.5], ["Ta", "4j", 0, 0.2471, 0.5], ["V", "2a", 0, 0, 0], ["W", "2b", 0.5, 0, 0]]}}, "values": {"formation_energy_eV_per_atom": -0.01, "energy_above_hull_meV_per_atom": 58, "cohesive_energy_eV_per_atom": 7.56, "band_gap_eV": 0.0, "states_at_fermi_level_per_eV_per_atom": 1.0, "unenhanced_sommerfeld_coefficient_mJ_per_K2_per_mol_of_atoms": 2.35, "density_g_per_cm3": 15.83, "volume_Å3_per_atom": 17.31, "magnetic_order": "antiferromagnetic", "kind_of_order_is_decided_in_this_method": true, "net_moment_μB_per_formula_unit": 0.0, "formation_energy_with_spin_orbit_eV_per_atom": -0.009, "band_gap_with_spin_orbit_eV": 0.0, "states_at_fermi_level_with_spin_orbit_per_eV_per_atom": 1.02, "dimensions_of_bonding": 3, "is_polar": false, "nearest_neighbours_Å": {"Ta–Ta": 2.81, "Ta–W": 2.81, "Ta–V": 2.83}, "neighbours": {"Ta1": "10 Ta (4 at 2.82 and 6 at 3.26 Å), 2 V at 2.83 Å and 2 W at 2.83 Å", "Ta2": "2 W at 2.81 Å, 10 Ta (4 at 2.81 to 2.84 and 6 at 3.22 to 3.30 Å) and 2 V at 2.83 Å", "Ta3": "10 Ta (8 at 2.81 to 2.84 and 2 at 3.26 Å), 2 V at 3.24 Å and 2 W at 3.28 Å", "V": "12 Ta (8 at 2.83 and 4 at 3.24 Å) and 2 W at 3.26 Å", "W": "12 Ta (4 at 2.81, 4 at 2.83 and 4 at 3.28 Å) and 2 V at 3.26 Å"}, "lowest_mixture_of_other_formulas": [{"formula": "Ta", "space_group": "P-42_1m", "share_of_atoms": 0.417, "formation_energy_eV_per_atom": -0.01, "lies_below_the_elements_reference": true, "structure_is_from": "the Materials Project"}, {"formula": "Ta3W", "space_group": "Immm", "share_of_atoms": 0.333, "formation_energy_eV_per_atom": -0.064, "structure_is_from": "Alexandria"}, {"formula": "Ta2V3W", "space_group": "R-3m", "share_of_atoms": 0.25, "formation_energy_eV_per_atom": -0.171, "structure_is_from": "Alexandria"}], "energy_above_that_mixture_meV_per_atom": 58}, "run_times": {"relaxation_and_ground_state": ["The learned potential PET-OMat, first guess at the structure, which DFT may not use (8 atoms): 8 s on 4 vCPUs (AMD EPYC).", "r²SCAN single point, 6 runs (8 atoms): from 14 s (240 k-points, light settings) to 30 s (288 k-points, spin-polarised, light settings) on 4 vCPUs (Intel Xeon), summing to 2.0 min.", "r²SCAN single point, 7 runs (spin-polarised): from 8 s (16 atoms, 120 k-points, light settings) to 65 s (16 atoms, 336 k-points) on 16 vCPUs, summing to 2.6 min.", "r²SCAN relaxation, 3 runs (spin-polarised): from 8 s (8 atoms, 256 k-points, 5 steps) to 39 s (16 atoms, 336 k-points, 5 steps) on 16 vCPUs (AMD EPYC), summing to 58 s.", "r²SCAN single point with band energies (16 atoms, 336 k-points, bands at 240 k-points, spin-polarised): 1.7 min on 16 vCPUs (Intel Xeon).", "r²SCAN single point with density of states (16 atoms, 64 k-points, 512-point k-mesh for the density of states, spin-polarised): 34 s on 16 vCPUs (Intel Xeon).", "r²SCAN+SOC single point with density of states (16 atoms, 64 k-points, 512-point k-mesh for the density of states): 3.4 min on 16 vCPUs (Intel Xeon).", "Together these used 2.6 vCPU-hours."]}}